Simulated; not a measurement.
{"formula": "CsLiPuSe3", "space_group": "Cmcm", "property": "relaxed structure and formation energy", "method": {"name": "r²SCAN+rVV10", "program": "dft", "known_error": "On compounds of Pa to Cm in our tests, with or without rVV10, it missed over 50 measured formation enthalpies by 0.07 to 0.08 eV per atom and 147 volumes by 2.2% on average."}, "notes": ["A learned potential took the relaxation's first steps, and DFT finished it. No distortion of lower symmetry was looked for, except any that an order of spins or orbitals brings, so the crystal may be unstable against one.", "The values with spin–orbit coupling rest on a further run, with no atom moved and the spins started along c. All the others leave it out. With Pa to Cm we haven't tested the coupling's effect on the formation energy against measurement, and it can differ much between functionals and between programs.", "The hull is built from a list of measured and predicted phases of these elements, in the same method. Most of those were relaxed by a learned potential and then loosely by DFT, which in a few left the potential's cell as it was.", "In our tests the cohesive energies of Th to Cm missed by up to 1 eV per atom.", "The density takes Pu's mass number as 244.", "A label such as Se1 counts that element's sites, in the structure's order.", "The formation energy is relative to bcc Cs, bcc Li, distorted δ-Pu (not its usual form, antiferromagnetic in r²SCAN+rVV10, unlike the real metal) and trigonal Se.", "Our list of phases has no other structure of this formula, so none was compared.", "A partly filled 5f shell has several states in r²SCAN, and a calculation can end in one that is up to 0.1 eV per atom above the lowest, with another gap and another ranking of the magnetic orders.", "The moments on plutonium are the spins alone, without the orbital moment, which opposes the spin and is usually as large or larger. The real moments on plutonium, and their order, may be quite different, or they may vanish. With five 5f electrons plutonium's real moment is about 1 μB at most, and with six it is zero, so a larger spin here doesn't mean a larger real moment.", "Plutonium has no stable isotope, so this crystal is radioactive.", "r²SCAN+rVV10 can choose the wrong magnetic order, or give one to a crystal that really has none."], "caution": "Some of these results are doubtful; see the notes after them.", "structure": {"cell": {"a": 4.259, "b": 15.264, "c": 10.925}, "sites": [["Cs", "4c", 0, 0.2594, 0.25], ["Li", "4c", 0, 0.5398, 0.25], ["Pu", "4a", 0, 0, 0], ["Se", "4c", 0, 0.9504, 0.25], ["Se", "8f", 0, 0.3825, 0.5468]], "relaxed_in": "r²SCAN+rVV10", "before_relaxation": {"source": "a calculated one from the Open Quantum Materials Database", "space_group": "Cmcm", "cell": {"a": 4.277, "b": 15.614, "c": 10.892}, "sites": [["Cs", "4c", 0, 0.2597, 0.25], ["Li", "4c", 0, 0.5357, 0.25], ["Pu", "4a", 0, 0, 0], ["Se", "4c", 0, 0.9496, 0.25], ["Se", "8f", 0, 0.3853, 0.5471]]}}, "values": {"formation_energy_eV_per_atom": -1.609, "energy_above_hull_meV_per_atom": 0, "cohesive_energy_eV_per_atom": 3.98, "band_gap_eV": 0.43, "gap_is_direct": false, "least_direct_gap_eV": 0.55, "density_g_per_cm3": 5.81, "volume_Å3_per_atom": 29.59, "magnetic_order": "antiferromagnetic", "kind_of_order_is_decided_in_this_method": false, "net_moment_μB_per_formula_unit": 0.0, "formation_energy_with_spin_orbit_eV_per_atom": -1.62, "band_gap_with_spin_orbit_eV": 0.34, "dimensions_of_bonding": 3, "is_polar": false, "nearest_neighbours_Å": {"Li–Se": 2.52, "Pu–Se": 2.83, "Cs–Se": 3.61}, "neighbours": {"Cs": "8 Se (2 at 3.61, 2 at 3.75 and 4 at 3.76 Å)", "Li": "4 Se (2 at 2.52 and 2 at 2.53 Å) [LiSe₄ tetrahedron, angles 105 to 124°]", "Pu": "6 Se at 2.83 Å [PuSe₆ octahedron, angles 82 to 98°]", "Se1": "2 Li at 2.53 Å (115° apart), 2 Pu at 2.83 Å and 2 Cs at 3.61 Å", "Se2": "1 Li at 2.52 Å, 2 Pu at 2.83 Å and 3 Cs (1 at 3.75 and 2 at 3.76 Å)"}, "shortest_distances_of_other_pairs_Å": {"Li–Pu": 3.52, "Cs–Li": 3.97}, "lowest_mixture_of_other_formulas": [{"formula": "CsPuSe2", "space_group": "P6_3/mmc", "share_of_atoms": 0.333, "formation_energy_eV_per_atom": -1.832, "structure_is_from": "Alexandria"}, {"formula": "CsPu2Se6", "space_group": "Immm", "share_of_atoms": 0.25, "formation_energy_eV_per_atom": -1.423, "structure_is_by_analogy": true}, {"formula": "Cs2Li2PuSe4", "space_group": "C2/m", "share_of_atoms": 0.25, "formation_energy_eV_per_atom": -1.572, "structure_is_from": "Alexandria"}, {"formula": "Li2Se", "space_group": "Fm-3m", "share_of_atoms": 0.167, "formation_energy_eV_per_atom": -1.42, "structure_is_from": "the Materials Project"}], "energy_above_that_mixture_meV_per_atom": -13}, "notes_on_the_results": {"notes": ["Through its 4 Se, Li shares edges with 4 Pu, and corners with 2 Li (Li–Se–Li 115°). Through its 6 Se, Pu shares edges with 4 Li and 2 Pu, and corners with 2 Pu (Pu–Se–Pu 149°). That count leaves out Cs.", "The relaxed crystal is itself among the listed phases, one from OQMD.", "The magnetic order is undecided, since the lowest states are too close to rank with confidence.", "Its gap is called direct or indirect in the zone of the magnetic cell, which is twice as large as the crystal's primitive cell and folds its bands. r²SCAN puts the filled 5f levels of plutonium too high and the empty ones too low, so the real gap may be much wider than r²SCAN's.", "Spin–orbit coupling changes the gap by at most a third, and on average narrows the direct gaps by under a third of the least one, so the bands are taken not to be inverted by it. Its band edges weren't searched for again with spin–orbit coupling, so its gap with that may be too wide.", "A run with spin–orbit coupling can settle in several states, so it was started both afresh and from the saved density of a run without the coupling. The start from the density gives the values with the coupling, since it ended 16 meV per Pu atom below the fresh start, which had a gap of 0.59 eV. These starts can't rule out a still lower state. Each run that read the density was on the DFT code, and its time includes a repeat of the run that saved it."]}, "run_times": {"relaxation_and_ground_state": ["The learned potential PET-OMat, first guess at the structure, which DFT may not use (12 atoms): 8 s on 4 vCPUs (Intel Xeon).", "r²SCAN+rVV10 single point, 3 runs (12 atoms, 48 k-points, spin-polarised): from 1.9 min (light settings) to 3.9 min on 4 vCPUs (Intel Xeon), summing to 8.6 min.", "r²SCAN+rVV10 single point, 11 runs (spin-polarised): from 28 s (12 atoms, 48 k-points, light settings) to 3.2 min (24 atoms, 24 k-points, light settings) on 16 vCPUs, summing to 13 min.", "r²SCAN+rVV10 relaxation (12 atoms, 81 k-points, spin-polarised, 7 steps): 4.3 min on 16 vCPUs (Intel Xeon).", "r²SCAN+rVV10 single point with band energies, 4 runs (24 atoms, spin-polarised): from 64 s (20 k-points, bands at 11 k-points) to 5.2 min (60 k-points, bands at 65 k-points) on 16 vCPUs, summing to 12 min.", "r²SCAN+rVV10+SOC single point with band energies, 2 runs (24 atoms, 20 k-points, bands at 11 k-points): 11 to 20 min each on 16 vCPUs.", "Together these used 17 vCPU-hours."]}}